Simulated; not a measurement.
{"formula": "Ag3TiS4", "space_group": "I-42m", "property": "Bader charges", "method": {"name": "r²SCAN, with Bader's analysis of the density", "program": "our DFT code", "known_error": "In our tests on over 100 crystals, our DFT code's and VASP's mean charges of an element differed by 0.01 e in the median, and by about 0.3 e at most, in perchlorates, where our DFT code's match a calculation with all the electrons."}, "notes": ["A Bader charge is not an oxidation state: in a salt it's usually smaller, and in an alloy it also counts how the atoms share the space.", "Our own script averages the atoms' charges, and gives any maximum of the density on a bond between two like atoms of a non-metal or metalloid to those atoms.", "Electrons between the atoms, as in an electride, count as an atom's unless the density has a maximum there."], "values": {"mean_charges_e": {"Ag": 0.51, "Ti": 1.79, "S": -0.83}, "mean_basin_volumes_Å3": {"Ag": 21.4, "Ti": 10.5, "S": 26.8}}, "structure": {"cell": {"a": 5.672, "c": 11.314}, "sites": [["Ag", "2a", 0, 0, 0], ["Ag", "4d", 0, 0.5, 0.25], ["Ti", "2b", 0, 0, 0.5], ["S", "8i", 0.2317, 0.2317, 0.3846]], "relaxed_in": "r²SCAN", "starting_structure": "a calculated one from the Alexandria database"}, "ground_state": {"method": "r²SCAN", "program": "our DFT code", "energy_above_hull_meV_per_atom": 67, "magnetic_order": "none"}, "run_times": {"this_property": ["Our DFT code, r²SCAN single point with Bader charges (8 atoms, 432 k-points): 42 s on 4 vCPUs (Intel Xeon)."]}}